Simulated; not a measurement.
{"formula": "YCu2Al", "space_group": "P6_3/mmc", "property": "plasma frequency and Fermi velocity", "method": {"name": "r²SCAN", "program": "The DFT code and BoltzTraP2 26.3.1", "known_error": "In our tests on 28 metals, its plasma frequencies missed the measured ones by 13% in the median and were mostly too high, most of all in the magnets Fe and FeSn, at 1.7 and 2.6 times the measured."}, "notes": ["BoltzTraP2 interpolated the bands from 150 irreducible k-points. The sums over the Fermi surface are at 300 K, without spin–orbit coupling. The plasma frequency is Drude's, unscreened. All electrons are taken to have one mean free path λ, which isn't calculated. Correlations that make electrons heavier are left out."], "caution": "The crystal's structure or ground state is in some doubt; see the notes after the results.", "values": {"plasma_frequency_eV": 4.93, "rms_fermi_velocity_1e5_m_per_s": 5.29, "resistivity_times_mean_free_path_1e-16_ohm_m2": 12.0, "lowest_plasma_frequency_eV": 3.66, "highest_plasma_frequency_eV": 5.45, "resistivity_times_mean_free_path_along_best_axis_1e-16_ohm_m2": 10.5, "resistivity_times_mean_free_path_along_worst_axis_1e-16_ohm_m2": 16.7}, "structure": {"cell": {"a": 4.262, "c": 8.806}, "sites": [["Y", "2c", "1/3", "2/3", 0.25], ["Cu", "4f", "1/3", "2/3", 0.5707], ["Al", "2a", 0, 0, 0]], "relaxed_in": "r²SCAN", "starting_structure": "a calculated one from the Alexandria database"}, "ground_state": {"method": "r²SCAN", "program": "dft", "energy_above_hull_meV_per_atom": 16, "magnetic_order": "none"}, "notes_on_the_results": {"notes": ["The plasma frequency is 5.45 eV in the ab plane and 3.66 along c, with a root mean square of 4.93. On their own k-mesh, these sums have 0.58 states per eV and atom at the Fermi level.", "The resistivity times λ is 10.5 × 10⁻¹⁶ Ω m² in the ab plane and 16.7 along c, with a harmonic mean of 12.0.", "The remaining notes are on the crystal's structure and ground state.", "Learned potentials relaxed some other structures of this formula and put them higher, and DFT didn't calculate them, so one may still be lower."]}, "run_times": {"this_property": ["r²SCAN single point with band energies, 2 runs (8 atoms, 405 k-points): 10 s (bands at 64 k-points) and 15 s (bands at 150 k-points) on 4 vCPUs (AMD EPYC).", "r²SCAN single point with band energies (8 atoms, 405 k-points, bands at 320 k-points): 5 s on 16 vCPUs (AMD EPYC).", "BoltzTraP2, band interpolation and Boltzmann transport, 2 runs (8 atoms, 6 bands): 8 s (150 irreducible k-points) and 9 s (64 irreducible k-points) on 4 vCPUs (Intel Xeon).", "Together these used 4.1 vCPU-minutes."]}}